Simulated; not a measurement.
{"formula": "SnNbSe2", "space_group": "P6_3/mmc", "property": "plasma frequency and Fermi velocity", "method": {"name": "r²SCAN", "program": "The DFT code and BoltzTraP2 26.3.1", "known_error": "In our tests on 28 metals, its plasma frequencies missed the measured ones by 13% in the median and were mostly too high, most of all in the magnets Fe and FeSn, at 1.7 and 2.6 times the measured."}, "notes": ["BoltzTraP2 interpolated the bands from 10890 irreducible k-points. The sums over the Fermi surface are at 300 K, without spin–orbit coupling. The plasma frequency is Drude's, unscreened. All electrons are taken to have one mean free path λ, which isn't calculated. Correlations that make electrons heavier are left out."], "caution": "Some of these results are doubtful; see the notes after them.", "values": {"plasma_frequency_eV": 3.9, "rms_fermi_velocity_1e5_m_per_s": 6.76, "resistivity_times_mean_free_path_1e-16_ohm_m2": 26.2, "lowest_plasma_frequency_eV": null, "highest_plasma_frequency_eV": 4.53, "resistivity_times_mean_free_path_along_best_axis_1e-16_ohm_m2": 20.0, "resistivity_times_mean_free_path_along_worst_axis_1e-16_ohm_m2": null}, "structure": {"cell": {"a": 3.455, "c": 18.344}, "sites": [["Sn", "2a", 0, 0, 0], ["Nb", "2c", "1/3", "2/3", 0.25], ["Se", "4e", 0, 0, 0.1597]], "relaxed_in": "r²SCAN", "starting_structure": "a calculated one from the Alexandria database"}, "ground_state": {"method": "r²SCAN", "program": "dft", "energy_above_hull_meV_per_atom": 23, "magnetic_order": "none"}, "notes_on_the_results": {"notes": ["The plasma frequency is 4.53 eV in the ab plane and 2.11 along c, with a root mean square of 3.90. On their own k-mesh, these sums have 0.30 states per eV and atom at the Fermi level.", "The resistivity times λ is 20.0 × 10⁻¹⁶ Ω m² in the ab plane and 70.2 along c, with a harmonic mean of 26.2.", "The figures for the poorest direction aren't settled, since a plasma frequency differs by 0.35 eV between the two densest k-meshes that were used."]}, "run_times": {"this_property": ["r²SCAN single point with band energies, 2 runs (8 atoms, 363 k-points): 12 s (bands at 48 k-points) and 24 s (bands at 120 k-points) on 4 vCPUs (AMD EPYC).", "r²SCAN single point with band energies, 18 runs (8 atoms, 363 k-points): from 9 s (bands at 225 k-points) to 38 s (bands at 1,815 k-points) on 16 vCPUs (AMD EPYC), summing to 6.8 min.", "BoltzTraP2, band interpolation and Boltzmann transport, 5 runs (8 atoms, 6 bands): from 18 s (48 irreducible k-points) to 44 s (1,566 irreducible k-points) on 4 vCPUs (AMD EPYC), summing to 2.0 min.", "BoltzTraP2, band interpolation and Boltzmann transport, 2 runs (8 atoms, 6 bands): 96 s (4,056 irreducible k-points) and 12 min (10,890 irreducible k-points) on 32 vCPUs (Intel Xeon).", "Together these used 9.3 vCPU-hours."]}}